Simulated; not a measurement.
{"formula": "GaAl3P4", "space_group": "P-43m", "property": "a dopant's or impurity's charge states, levels and formation energy", "of": {"defect": "Zn on Ga's site"}, "series": ["Guests on Ga's site in GaAl3P4 (P-43m)", "Zn on Ga's site in different crystals"], "results": {"r²SCAN": {"method": {"name": "r²SCAN supercell at one k-point, searched from several starting structures in PBEsol, corrected for its size, and set against HSE06's band edges", "program": "VASP 6.6.1 for the supercells and the alignment of the band edges, and our DFT code for the host's permittivities, gap in HSE06 and competing phases, with our own scripts for the search, the relaxations and the size correction", "known_error": "As it's run here, 23 levels of single acceptors were 0.20 eV from measured ones on average, or 48% of their mean depth, and mostly too deep. It gave no value for 1 more, which may be the harder ones. The tests of the method as it's run here weren't blind: the calculation, and our rules for which values count, were refined after results on those cases had been seen, though nothing was fitted to them. With earlier builds and no larger supercell, a blind test missed our pass mark on 15 acceptors, whose depths were 0.20 eV from measured ones on average (75% of the mean depth), and mostly too large. Localised holes have come out as much as 0.8 eV too deep, which for Zn in Ga₂O₃ was 108% of the measured depth. Formation energies were checked only for 8 interstitial 3d metals in Si, and were 0.43 eV (16%) from measured ones on average, and mostly too low.", "formation_energies": "They are VASP's, all lowered by 0.01 eV, which is our DFT code's difference from it on single points at a charge of −1, each with its own elements. That is because VASP's PAW files here are lighter."}, "values": {"host_band_gap_in_HSE06_eV": 2.31, "stable_charges": [0, -1], "further_charges_may_be_stable": true, "transition_levels": [{"charges": "0/-1", "above_valence_band_eV": null, "below_conduction_band_eV": null}], "formation_energy_with_fermi_level_at_valence_band_top_eV": {"0": null, "-1": 1.35}, "formation_energy_with_fermi_level_in_mid_gap_eV": 0.2, "growth_for_these_energies": {"favours_the_defect": "most", "chemical_potentials_from_elements_at_0_K_eV": {"Zn": -0.2, "Ga": -0.65}, "in_equilibrium_with": ["solid Zn₃P₂ from the Materials Project", "solid ZnP₂ from the Materials Project", "solid GaP from the Materials Project"]}, "unpaired_electrons": {"0": 1, "-1": 0}}, "bader_charges": {"method": "Bader's partition of r²SCAN's density in our DFT code, on VASP's structures and spins, in units of e. They are usually much smaller than formal charges.", "by_the_cell's_charge": {"−1": {"guest": 0.66, "atom_that_it_replaces": 0.93, "nearest_neighbours": [{"element": "P", "count": 4, "mean_charge": -1.98, "in_the_perfect_crystal": -1.89}]}}}, "second_code": {"method": "Our DFT code repeated the stable states in r²SCAN as single points on VASP's structures and spins, with its own PAW files and its own energies of the elements. It then searched each for a lower electronic state, with the spin free and the atoms held. The structures, the band edges, any change in a larger supercell and any hydrogen-like estimate are taken from the first calculation, so those aren't checked. For a localised carrier only the closed shell at its structure was repeated, since its energy is taken from that.", "formation_energy_from_the_elements_in_mid_gap": {"VASP_eV": 0.66, "dft_eV": 0.65, "difference_as_percent": -1.5}, "search_by_charge": {"−1": "It found no state more than 0.05 eV lower."}}}, "HSE06": {"method": {"name": "HSE06 supercell at one k-point, with the atoms relaxed from where r²SCAN left them after a search in PBEsol, and corrected for its size", "program": "Our DFT code, after the semilocal runs in VASP 6.6.1, with our own scripts for the search, the relaxations and the size correction", "known_error": "As it's run here, 22 levels of single acceptors were 0.12 eV from measured ones on average, or 29% of their mean depth. It gave no value for 2 more, which may be the harder ones. The tests of the method as it's run here weren't blind: the calculation, and our rules for which values count, were refined after results on those cases had been seen, though nothing was fitted to them. It usually binds a localised hole less deeply than the study in r²SCAN does."}, "values": {"host_band_gap_eV": 2.31, "stable_charges": [0, -1], "further_charges_may_be_stable": true, "transition_levels": [{"charges": "0/-1", "rests_on": "a hydrogen-like model with r²SCAN's band mass", "above_valence_band_eV": 0.12, "below_conduction_band_eV": 2.19, "kind": "shallow acceptor"}]}}, "DD-RSH-CAM": {"method": {"name": "DD-RSH-CAM supercell at one k-point, with the atoms relaxed from where r²SCAN left them after a search in PBEsol, and corrected for its size", "program": "Our DFT code, after the semilocal runs in VASP 6.6.1, with our own scripts for the search, the relaxations and the size correction", "known_error": "As it's run here, 20 levels of single acceptors were 0.53 eV from measured ones on average, or 122% of their mean depth, and mostly too deep. We count that as a miss. It gave no value for 4 more, which may be the harder ones. The tests of the method as it's run here weren't blind: the calculation, and our rules for which values count, were refined after results on those cases had been seen, though nothing was fitted to them. Localised holes have come out over 1 eV too deep, which for Li in MgO is over 150% of the measured depth."}, "values": {"host_band_gap_eV": 2.46, "stable_charges": [0, -1], "further_charges_may_be_stable": true, "transition_levels": [{"charges": "0/-1", "above_valence_band_eV": 0.15, "below_conduction_band_eV": 2.31}]}}}, "agreement": "The functionals r²SCAN, HSE06 and DD-RSH-CAM agree that this defect can turn negative (an acceptor level), and that it is stable at a charge of 0 and −1. A level counts here however deep it is, and needn't dope the crystal. Further charges may be stable in each. The one level that can be compared is (0/−1): HSE06 and DD-RSH-CAM put it 5% and 6% of the way up their gaps, and differ by 1% of the gap. In HSE06 it is taken as shallow, with a hydrogen-like model's depth. Levels that aren't settled in r²SCAN are left out of this comparison, and may differ more. These results aren't independent: the hybrids start from r²SCAN's structures and spins, or from each other's, and try no other charge, and r²SCAN takes HSE06's band edges.", "formation_energy_from_the_elements_in_mid_gap": {"about": "The guest comes from its element at 0 K, and any atom that it replaces returns to its own, so no compound limits their chemical potentials. The Fermi level is in the middle of HSE06's gap, and each method has its own lowest charge there. The elements have r²SCAN's structures and magnetic orders in each method, but for weak moments and moves worth under 0.05 eV, and any change that r²SCAN found in a larger supercell is added in each. Unless it's noted otherwise, the r²SCAN and rev-vdW-DF2 values are VASP's, shifted by our DFT code's difference from it on single points in r²SCAN. The HSE06 value comes from the same code and supercells as its levels, with no dispersion forces. The rev-vdW-DF2 value comes from single points in VASP on r²SCAN's structures and spins, at each charge within 0.5 eV of the lowest in r²SCAN. HSE06's and rev-vdW-DF2's formation energies haven't been checked against measurements.", "r²SCAN": {"program": "VASP, shifted towards our DFT code", "charge": -1, "energy_eV": 0.65}, "HSE06": {"program": "our DFT code", "charge": -1, "energy_eV": 0.68, "by_charge_with_fermi_level_at_valence_band_top_eV": {"−1": 1.83}}, "rev-vdW-DF2": {"program": "VASP, shifted towards our DFT code", "charge": -1, "energy_eV": 0.58}, "agreement": {"on_the_sign": "they agree", "spread_eV": 0.1, "spread_as_percent_of_the_mean_size": 16}}, "explaining_quantities": {"about": "These are for the first supercell, and the charges that came out stable, except those whose energy is only an estimate. Each functional relaxes from the last one's structure, and stops once it's predicted to gain under 8 meV more (16 in r²SCAN, after its first step), so distances may be a few hundredths of an Å off its own minimum, or still the last one's. One k-point can split bonds that should be equal, by as much as 6% for a soft centre in a narrow gap, and so a splitting of that size doesn't show a real distortion. A guest's move off its site may be false too. Orbitals are Kohn–Sham ones at the supercell's one k-point, which misses the band edges, and count from that functional's own valence-band top with no correction for the cell's charge, so they aren't transition levels. The nearest atoms needn't all be bonded.", "host_band_edges_on_r²SCAN's_structure_with_the_mean_potentials_aligned": {"r²SCAN": {"valence_band_top_eV": 0.0, "conduction_band_bottom_eV": 1.94}, "HSE06": {"valence_band_top_eV": -0.29, "conduction_band_bottom_eV": 2.02}}, "host_static_permittivity_in_r²SCAN_principal_values": [10.0, 10.0, 10.0], "r²SCAN": {"moments_and_shares": "within VASP's atomic spheres", "nearest_atoms_of_the_replaced_atom_Å": {"P": [2.37, 2.37, 2.37, 2.37]}, "by_charge": {"0": {"is_settled": false, "nearest_atoms_Å": {"P": [2.33, 2.34, 2.35, 2.61]}, "guest_off_its_site_Å": 0.15, "largest_move_of_a_host_atom_Å": 0.08, "percent_of_the_trapped_carrier_on_the_guest": 11}, "-1": {"nearest_atoms_Å": {"P": [2.37, 2.37, 2.38, 2.38]}, "guest_off_its_site_Å": 0.0, "largest_move_of_a_host_atom_Å": 0.03, "the_cell's_moment_μB": 0, "highest_filled_orbital": {"eV": -0.25, "percent_on_the_guest": 10}, "lowest_empty_orbital": {"eV": 2.43, "percent_on_the_guest": 2}}}}, "HSE06": {"moments_and_shares": "Hirshfeld's and Voronoi's, in our DFT code", "nearest_atoms_of_the_replaced_atom_Å": {"P": [2.37, 2.37, 2.37, 2.37]}, "by_charge": {"-1": {"nearest_atoms_Å": {"P": [2.38, 2.38, 2.38, 2.38]}, "guest_off_its_site_Å": 0.01, "largest_move_of_a_host_atom_Å": 0.03, "the_cell's_moment_μB": 0, "highest_filled_orbital": {"eV": -0.3, "percent_on_the_guest": 6}, "lowest_empty_orbital": {"eV": 2.83, "percent_on_the_guest": 1}}}}, "DD-RSH-CAM": {"moments_and_shares": "Hirshfeld's and Voronoi's, in our DFT code", "nearest_atoms_of_the_replaced_atom_Å": {"P": [2.38, 2.38, 2.38, 2.38]}, "by_charge": {"0": {"nearest_atoms_Å": {"P": [2.36, 2.36, 2.37, 2.64]}, "guest_off_its_site_Å": 0.14, "largest_move_of_a_host_atom_Å": 0.12, "the_cell's_moment_μB": 1, "moment_on_the_guest_μB": 0.07, "highest_filled_orbital": {"eV": -0.4, "percent_on_the_guest": 5}, "lowest_empty_orbital": {"eV": 0.46, "percent_on_the_guest": 8}}, "-1": {"nearest_atoms_Å": {"P": [2.4, 2.4, 2.4, 2.4]}, "guest_off_its_site_Å": 0.0, "largest_move_of_a_host_atom_Å": 0.03, "the_cell's_moment_μB": 0, "highest_filled_orbital": {"eV": -0.3, "percent_on_the_guest": 5}, "lowest_empty_orbital": {"eV": 3.0, "percent_on_the_guest": 1}}}}}, "structure": {"host": {"relaxed_in": "r²SCAN", "relaxed_by": "our DFT code", "cell": {"a": 5.473}, "sites": [["Ga", "1a", 0, 0, 0], ["Al", "3c", 0, 0.5, 0.5], ["P", "4e", 0.2502, 0.2502, 0.2502]], "starting_structure": "an ordered model of a disordered alloy, made by putting other elements into a structure from the Materials Project or the Crystallography Open Database and relaxing it with the learned potential PET-OMat"}, "defect_in_r²SCAN": {"supercell_vectors_Å": [[-5.473, -5.473, 5.473], [-5.473, 5.473, 5.473], [-5.473, 0.0, -10.945]], "the_16_nearest_atoms_from_the_guest_by_charge_Å": {"0, not settled": [["P", 1.28, -1.47, -1.28], ["P", 1.27, 1.28, 1.49], ["P", -1.5, 1.27, -1.27], ["P", -1.52, -1.49, 1.5], ["Al", -0.11, 2.64, -2.64], ["Al", 2.64, 2.64, 0.1], ["Al", 2.64, -0.11, -2.65], ["Al", 2.65, -2.81, 0.07], ["Al", -0.08, -2.81, -2.65], ["Al", -0.08, 2.66, 2.82], ["Al", 2.66, -0.07, 2.82], ["Al", -2.84, 2.66, 0.08], ["Al", -2.84, -0.08, -2.66], ["Al", -0.05, -2.82, 2.82], ["Al", -2.83, -2.83, 0.05], ["Al", -2.85, -0.05, 2.83]], "-1": [["P", 1.37, -1.38, -1.37], ["P", -1.37, -1.37, 1.37], ["P", 1.37, 1.37, 1.37], ["P", -1.37, 1.37, -1.37], ["Al", 2.72, 2.72, 0.02], ["Al", 2.72, -0.03, -2.72], ["Al", -0.02, 2.72, -2.72], ["Al", -2.72, 2.72, -0.02], ["Al", 0.01, 2.72, 2.73], ["Al", 2.72, 0.02, 2.73], ["Al", -2.73, -0.03, 2.73], ["Al", -2.73, 0.02, -2.73], ["Al", 2.72, -2.73, -0.02], ["Al", -2.73, -2.73, 0.03], ["Al", 0.02, -2.74, -2.73], ["Al", -0.03, -2.73, 2.73]]}}}, "notes": {"on all the methods": ["Charges from +1 to −1 were calculated, in a supercell of 48 atoms whose images lie 9.5 Å apart. There, at one mean-value k-point, away from Γ, VASP relaxed 18 defect structures with PBEsol, and then, with r²SCAN, the best at each charge that the defect held. A relaxation stops, often at its first step in the second functional, once it is predicted to gain under 4 meV more in the first or 8 meV in the second (16 after its first step), and that gain is counted. One that runs out of steps may have up to 50 meV left. The size correction (after Kumagai and Oba) uses a static permittivity of 10.0. Of the structures in PBEsol, 8 began from random distortions, at charges of 0 and −1. Where PBEsol left other forms near the best there, the lowest few were relaxed in r²SCAN too. Last, one in PBEsol began from the best structure of a nearby charge. That stage found no clearly lower state that is counted.", "Only the nearest neighbours are listed, so longer bonds may be left out.", "Every value leaves out spin–orbit coupling, which in r²SCAN narrows the host's gap by 0.02 eV (1%).", "The host was relaxed with its symmetry kept. On a coarser k-mesh that both codes took, VASP's gap with the supercell's PAW files differs from our DFT code's in HSE06 by +0.003 eV (+0.1%), and in DD-RSH-CAM by +0.009 eV (+0.4%).", "DD-RSH-CAM's share of exact exchange comes from the electronic permittivity in r²SCAN, and wasn't made self-consistent. Fitted to the screening in the random-phase approximation on r²SCAN's bands, its inverse range is 1.24 Å⁻¹.", "The search can still miss a lower structure. In 91 settled defects of a random sample, twelve further random starting structures at each charge that they held lowered the least energy at some Fermi level by over 0.1 eV in 11, in r²SCAN's first supercell. The median of those falls was 0.4 eV (17% of the gap), and the largest 1.9 eV. Counting unstable charges too, 27 of 424 states fell by over 0.1 eV. This record's values include no such further random structures.", "To scale any error here, 0.1 eV is 4.3% of this crystal's gap in HSE06. The tests and other runs of ours that the methods' notes cite mostly used earlier builds of the programs."], "on r²SCAN": ["Aligned by the mean electrostatic potential, HSE06's valence-band top lies 0.29 eV below r²SCAN's, and its conduction-band bottom 0.08 eV above r²SCAN's, whose gap is 1.94 eV with the supercell's settings. Unless it is said below, a deep level stays put while those edges move, so its depth changes by that edge's shift.", "With r²SCAN, VASP also ran the states that are stable or nearly so in a larger supercell, of 96 atoms whose images lie 13.4 Å apart, but at a charge of 0, a carrier that was held in the first cell didn't stay localised there by our test, which can be too strict. So they all keep the first cell's energies, of which that state's is less sure than usual. In the larger cell the trapped hole spread out. So it isn't settled that the hole traps itself, and its trapped structure may come from the first cell's small size.", "It isn't known whether the defect can turn positive.", "At a charge of −1, it has 4 P at 2.37 Å, where Ga had 4 P at 2.37 Å. At a charge of 0 the defect has the localised hole. 36% of its orbital is on one P, with 11% on one Zn and 8% on another P nearby. The first P's 3 bonds to Al, of 2.34 Å, lengthen by 0.03 Å, and its bond to Zn, of 2.37 Å, lengthens by 0.23 Å.", "These energies put the crystal 3 meV per atom above its competing phases of other formulas, which is within the functional's error, so it is taken as level with them, which narrows the chemical potentials' range or fixes them.", "The following capture's numbers are only for information, and aren't settled, since the energy of one of its two charges isn't. At a charge of 0 the defect can capture an electron from the conduction-band bottom, which frees 2.13 eV. The atoms then move, by 1.5 amu^½ Å in mass-weighted distance, and give 0.29 eV to phonons, so the emission peaks at 1.84 eV. Of that relaxation, 0.06 eV is the correction for the cell's size, mostly for the ions' polarisation beyond it. The motion and its forces are only those within the cell. By the forces that set off that motion, the phonons' mean energy is 35 meV, and so the Huang–Rhys factor is 8.3. That makes the band 0.23 eV wide at half its height in the cold, and 0.31 eV at 300 K. The two states' parabolas cross 2.9 eV up, which is the classical barrier to capture without light. Any error in HSE06's gap passes into these energies.", "At a charge of 0 the hole was trapped only in the first supercell, so it may be shallow, and that charge's energy and levels aren't settled.", "These numbers aren't settled, and are only for information. With the Fermi level at the valence-band top, the formation energy came out at 1.17 eV at a charge of 0. A localised carrier's energy is from an orbital of the distorted cell without it, and moves with its band edge from r²SCAN to HSE06. Counted from the valence-band top, the runs put the level (0/−1) at 0.18 eV.", "With the Fermi level less than 0.95 eV below the conduction-band bottom its energy is below zero, so it would form until it had pushed the Fermi level back.", "The chemical potentials rest on energies at 0 K in r²SCAN, by our DFT code, of the elements, the host and any competing phases, each relaxed within its symmetry and searched for lower magnetic states in small cells. Those phases were picked from lists of known and predicted crystals by earlier calculations and learned potentials' estimates, so one may have been missed. Unmeasured cells that seem to be only the host with a little of the guest weren't counted."], "on HSE06": ["Our DFT code then relaxed the perfect cell and four of the defect's structures in HSE06, on the same lattice. The perfect cell's atoms hardly moved. The valence-band top and the gap of 2.31 eV are HSE06's by our DFT code for the crystal's own cell, whose atoms were relaxed likewise, but on a k-mesh and with its symmetry kept. That hardly changed the gap.", "At each structure's end our DFT code searched for a lower electronic state, with the net spin free. The atoms were held in that search, so it can miss a state that is lower only once they have moved. For the states that count it found none more than 0.03 eV lower.", "With r²SCAN, VASP also ran the states that are stable or nearly so in a larger supercell, of 96 atoms whose images lie 13.4 Å apart, but at a charge of 0, a carrier that was held in the first cell didn't stay localised there by our test, which can be too strict. So they all keep the first cell's energies, of which that state's is less sure than usual.", "As the Fermi level rises through the gap, the defect's charge goes from 0 to −1. (0/−1) is shallow: no deeper state of its hole was found, and a hydrogen-like model with a calculated band mass of 0.87 free-electron masses binds it by roughly 0.12 eV. No positive state was found to be stable in the gap (but no starting structure put a second hole into the first one's distortion).", "Counting from the valence-band top, the study from r²SCAN's energies, in the same gap, has (0/−1) at 0.18 eV. That study's energy at a charge of 0 isn't plain r²SCAN's, whose self-interaction tends to spread a carrier. The trapped hole's energy is taken from its orbital, as calculated in the same structure without that carrier. Not all of that study's levels are settled.", "At a charge of −1, it has 4 P at 2.38 Å, where Ga had 4 P at 2.37 Å.", "The defect's own relaxation in HSE06 gained 0.05 eV at +1, 0.00 eV at 0 and 0.00 eV at −1.", "A shallow level's depth isn't the hybrid's own, since the model takes the mass and permittivity that the study in r²SCAN used."], "on DD-RSH-CAM": ["Our DFT code then relaxed the perfect cell and four of the defect's structures in DD-RSH-CAM, on the same lattice. The perfect cell's atoms moved by up to 0.01 Å, which gained 0.01 eV, and the defect's structures were given the same moves beforehand. The valence-band top and the gap of 2.46 eV are DD-RSH-CAM's by our DFT code for the crystal's own cell, whose atoms were relaxed likewise, but on a k-mesh and with its symmetry kept. That widened the gap by 0.01 eV. DD-RSH-CAM's share of exact exchange falls from 100% at short range to 13% at long range, which is the inverse of the crystal's electronic permittivity, and is half way between at 0.4 Å.", "At each structure's end our DFT code searched for a lower electronic state, with the net spin free. The atoms were held in that search, so it can miss a state that is lower only once they have moved. For the states that count it found none more than 0.03 eV lower.", "With r²SCAN, VASP also ran the states that are stable or nearly so in a larger supercell, of 96 atoms whose images lie 13.4 Å apart, but at a charge of 0, a carrier that was held in the first cell didn't stay localised there by our test, which can be too strict. So they all keep the first cell's energies, of which that state's is less sure than usual.", "As the Fermi level rises through the gap, the defect's charge goes from 0 to −1. (0/−1) lies 0.15 eV above the valence-band top and 2.31 eV below the conduction-band bottom. No positive state was found to be stable in the gap (but no starting structure put a second hole into the first one's distortion).", "Counting from the valence-band top, the study from r²SCAN's energies, in HSE06's gap of 2.3 eV, has (0/−1) at 0.18 eV. That puts (0/−1) 2.13 eV below HSE06's conduction-band bottom. That study's energy at a charge of 0 isn't plain r²SCAN's, whose self-interaction tends to spread a carrier. The trapped hole's energy is taken from its orbital, as calculated in the same structure without that carrier. Not all of that study's levels are settled.", "At a charge of −1, it has 4 P at 2.40 Å, where Ga had 4 P at 2.38 Å. At a charge of 0, with one unpaired electron and 40% of the atoms' spin on one P, it has 4 P at 2.36 to 2.64 Å, where Ga had 4 P at 2.38 Å.", "At a charge of +1 it can rearrange, but the best such structure that was found misses being stable by 0.76 eV where it comes nearest: it has 4 P at 2.29 to 2.68 Å, where Ga had 4 P at 2.38 Å, and lies 0.6 Å off the site, and one P atom has moved 1.0 Å off its site, and two P have formed a bond of 2.43 Å.", "The defect's own relaxation in DD-RSH-CAM gained 0.05 eV at +1, 0.01 eV at 0 and 0.01 eV at −1.", "The search can miss holes that are trapped on separate anions, and the hybrid was given a further start for them only where its notes say so, on one choice of atoms. So a state with several holes may lie lower than any here, by some tenths of an eV or more, which would move or add levels on the valence band's side."]}, "run_times": ["HSE06 single point, with a search for lower states, in our DFT code (48 atoms): 61 s on 8 vCPUs (AMD EPYC).", "HSE06 relaxation, with a search for lower states, in our DFT code, 5 runs (48 atoms): 26 to 177 s each on 8 vCPUs (AMD EPYC, Intel Xeon).", "HSE06 band edges of the host in our DFT code (8 atoms): 6 s on 16 vCPUs (AMD EPYC).", "HSE06 relaxation of the host's own cell in our DFT code (8 atoms): 13 s on 8 vCPUs (AMD EPYC).", "HSE06 band edges of the host in our DFT code (8 atoms): 11 s on 8 vCPUs (AMD EPYC).", "DD-RSH-CAM single point, with a search for lower states, in our DFT code (48 atoms): 70 s on 8 vCPUs (AMD EPYC).", "DD-RSH-CAM relaxation, with a search for lower states, in our DFT code, 5 runs (48 atoms): 40 to 223 s each on 8 vCPUs (AMD EPYC, Intel Xeon).", "DD-RSH-CAM band edges of the host in our DFT code (8 atoms): 5 s on 16 vCPUs (AMD EPYC).", "DD-RSH-CAM relaxation of the host's own cell in our DFT code (8 atoms): 17 s on 8 vCPUs (AMD EPYC).", "DD-RSH-CAM band edges of the host in our DFT code (8 atoms): 25 s on 8 vCPUs (Intel Xeon).", "HSE06 single point of a reference in our DFT code, 2 runs (2 to 4 atoms): 15 to 23 s each on 8 vCPUs (AMD EPYC).", "r²SCAN single point, with a search for lower states, in our DFT code, 3 runs (48 atoms): 26 to 59 s each on 8 vCPUs (AMD EPYC, Intel Xeon).", "r²SCAN single point of a reference in our DFT code, 2 runs (2 to 4 atoms): 3 to 6 s each on 8 vCPUs (AMD EPYC)."]}